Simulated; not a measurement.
{"formula": "InSb2Se", "space_group": "R3m", "property": "electric field gradients and quadrupole couplings", "method": {"name": "r²SCAN+rVV10", "program": "dft", "known_error": "In our tests on 74 crystals, 83 quadrupole couplings of various elements lay typically 10% from the measured ones, and within 25% four times in five, though small ones can be far off."}, "notes": ["The gradients are for atoms at rest. Vzz is the tensor's principal value of largest size. A coupling is the size of eQVzz/h, for the isotope's tabulated quadrupole moment Q (Stone, IAEA, INDC(NDS)-0833, 2021). A site's number counts its element's sites in the structure's order.", "Spin–orbit coupling is left out, which can move the gradients at and beside In and Sb. In our tests it moved some heavy elements' by next to nothing, and Bi's in Bi₂Se₃ by over half."], "caution": "Some of these results are doubtful; see the notes after them.", "structure": {"cell": {"a": 4.101, "c": 23.565}, "sites": [["In", "3a", 0, 0, 0], ["Sb", "3a", 0, 0, 0.2374], ["Sb", "3a", 0, 0, 0.5008], ["Se", "3a", 0, 0, 0.7233]], "relaxed_in": "r²SCAN+rVV10", "starting_structure": "a calculated one from the Alexandria database"}, "values": {"sites": {"In": {"Vzz_1e21_V_per_m2": -1.83, "asymmetry": 0.0, "isotope": "115In", "quadrupole_coupling_size_MHz": 34.2, "highest_NQR_line_MHz": 5.7}, "Sb1": {"Vzz_1e21_V_per_m2": -0.63, "asymmetry": 0.0, "Vzz_axis": "along c", "isotope": "121Sb", "quadrupole_coupling_size_MHz": 8.23, "highest_NQR_line_MHz": 2.47}, "Sb2": {"Vzz_1e21_V_per_m2": -5.55, "asymmetry": 0.0, "Vzz_axis": "along c", "isotope": "121Sb", "quadrupole_coupling_size_MHz": 72.9, "highest_NQR_line_MHz": 21.9}, "Se": {"Vzz_1e21_V_per_m2": 2.1, "asymmetry": 0.0}}}, "ground_state": {"method": "r²SCAN+rVV10", "program": "dft", "energy_above_hull_meV_per_atom": 80, "magnetic_order": "none"}, "notes_on_the_results": {"notes": ["By Löwdin's projections, Sb1's p orbital along the axis of Vzz holds 1.08 electrons, and the two across it 1.07 each on average; Sb2's p orbital along the axis of Vzz holds 1.08 electrons, and the two across it 0.99 each on average. These counts move charge from anions to cations, so they compare only between sites with like neighbours, and to about 0.03 electron. In our tests an imbalance of under 0.2 electron followed the gradient poorly.", "At In and Se, a coarser mesh of k-points may change the gradient by up to a quarter, or by 0.04 × 10²¹ V/m² where it is small."]}, "run_times": {"this_property": ["r²SCAN+rVV10 single point with electric field gradients, 2 runs (4 atoms): 20 s (4,000 k-points) and 31 s (10,584 k-points) on 16 vCPUs (AMD EPYC).", "r²SCAN+rVV10 single point (4 atoms, 2,048 k-points): 38 s on 4 vCPUs (AMD EPYC).", "Together these used 16 vCPU-minutes."]}}